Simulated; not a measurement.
{"material": "amorphous SiO₂/largely crystalline HfO₂ with an oxide layer of 50% In and 50% Li", "family": "dipole layers between amorphous silica and largely crystalline hafnia", "design": {"dopant": "Li", "codopant": "In", "share": 50}, "added_cations_1e14_per_cm2": {"In": 3.63, "Li": 3.63}, "method": "Learned potentials made this structure. NEP89 quenched the two films, and PET-MAD relaxed them, and then, with every mass set to 25 u, melted the middle of the stack at 5000 K, held it at 3200 K for 4.5 ps, cooled it to 1400 K in 9 ps and then to 100 K, and relaxed it. r²SCAN at 500 eV (PAW, Γ point, dipole correction) then relaxed it for up to 12 steps, towards 0.12 eV/Å. Atoms tagged 0 stayed where the potentials put them, and those tagged 2 moved as one body. The undoped stacks' and crystalline oxides' values were calculated beforehand in the DFT code, with the same PAW files. A threshold shift is the vacuum step of a blank, which is the same stack with a layer of HfO₂, less this stack's.", "check_against_measurements": "This method missed its check: for six elements, differences between mean shifts were 0.32 V off, where 0.25 was allowed and predicting no change gives 0.44. That supports a large change's direction, and not its size. The other quantities are unchecked. No measured shift was compared for In. No measured shift was compared for Li.", "limits": "There is no silicon channel, gate metal or fixed charge, and the layer was put at the interface by hand. The potentials have no explicit long-range electrostatics. PET-MAD's energies favour large dipoles more than r²SCAN's do, so it probably exaggerates differences between layers. The slab's free faces can set its gap. The melt's height is fixed by an assumed volume for each oxide, which the added thickness mostly repeats.", "note": "This is one small glass. Its step scatters from glass to glass by 0.6 to 1.2 V, depending on the layer, so only the mean of many is a prediction. A state's shares are as the DFT code divides it among the atoms, and another division would give other shares.", "zero_of_the_shifts": "The blank only adds HfO₂ to HfO₂, which should shift nothing, yet its vacuum step lies 0.26 ± 0.05 V from that of the stack with no layer, for an unknown cause. So the zero of these shifts is unsure by about that much, and those from the blank were mostly more negative than the measured ones.", "threshold_shift_of_all_cells_V": {"mean": -0.662, "standard_error": 0.074, "cells": 127, "mean_from_the_stack_with_no_layer": -0.394}, "r2SCAN": {"vacuum_step_hafnia_less_silica_eV": -0.076, "slab_gap_eV": 3.556, "highest_filled_state_shares": {"Si": 0.02, "O": 0.94, "Hf": 0.0, "Li": 0.02, "In": 0.01}, "lowest_empty_state_shares": {"Si": 0.14, "O": 0.57, "Hf": 0.01, "Li": 0.02, "In": 0.26}, "threshold_shift_V": -1.191, "largest_force_left_eV_per_angstrom": 0.119, "dopants": {"In": {"effective_coordination_number": 4.43, "oxygen_bond_angstrom": 2.09, "share_of_its_oxygens_on_Si": 0.89, "share_of_its_oxygens_on_Hf": 0.28}, "Li": {"effective_coordination_number": 2.63, "oxygen_bond_angstrom": 1.897, "share_of_its_oxygens_on_Si": 0.88, "share_of_its_oxygens_on_Hf": 0.25}}, "Si_O_Si_bridges": 37, "oxygens_on_one_Si": 21, "O_O_bonds": 0}, "structure_from_the_learned_potentials": {"cell_angstrom": [10.5, 10.5, 28.0], "elements": "Si O Si O O O O O O Si O O Si O O O Si O O O Si O O O Si O O O O O Si O Si Si Si Si Si Si O O O O O Si Si O O O Si O O Si O Si Si O O Si O Si O O O O Si O O O O O Si O O O O Hf O O O O Hf O O Hf O Hf Hf O O O O O Hf O Hf O Hf O Hf Hf Hf O Hf O Hf O Hf O Hf O O Hf O O Hf O Hf O O O O O O Hf Hf Hf Hf O O O O Hf O O O O O O O O O Hf O O Li In O Li O Li In In O Li O O O In O O", "tags": "1101011001111011100000001111101011110001110010010010100110011011100100011222211212221212111121121112121222112221121122111211122112222222111122121111111111111111", "positions_angstrom": [[9.504, 1.404, 15.494], [7.899, 4.822, 15.016], [9.562, 9.841, 6.387], [5.446, 10.092, 14.258], [8.583, 8.67, 5.779], [10.349, 4.574, 11.09], [0.515, 1.849, 11.57], [3.155, 3.699, 7.942], [9.185, 4.072, 5.682], [1.37, 8.225, 11.63], [0.678, 9.718, 11.805], [2.083, 8.241, 10.158], [7.653, 7.666, 9.592], [2.905, 9.26, 7.674], [4.423, 9.538, 9.964], [6.017, 3.353, 9.979], [2.97, 9.402, 9.359], [1.441, 1.63, 7.377], [7.373, 2.01, 5.861], [2.531, 6.176, 7.392], [7.741, 3.559, 6.313], [5.068, 5.57, 7.671], [2.299, 7.861, 5.451], [6.284, 1.317, 8.133], [0.836, 0.466, 10.776], [1.421, 3.073, 9.671], [8.994, 6.765, 9.829], [2.158, 3.834, 12.204], [9.56, 0.222, 14.4], [8.574, 0.166, 7.404], [5.473, 8.517, 14.452], [7.752, 3.458, 7.968], [2.512, 7.518, 14.42], [6.955, 2.533, 9.05], [3.703, 3.321, 12.76], [8.643, 0.126, 9.524], [7.122, 0.737, 6.876], [2.515, 6.272, 5.774], [0.587, 4.054, 7.397], [2.222, 0.327, 9.919], [4.053, 1.901, 12.114], [3.634, 5.553, 9.784], [2.121, 0.061, 5.473], [1.067, 1.28, 5.808], [9.186, 5.656, 15.528], [4.037, 5.784, 5.297], [10.129, 0.573, 5.474], [0.209, 7.096, 11.759], [3.575, 5.255, 8.226], [0.416, 9.106, 6.898], [3.406, 3.058, 14.369], [7.108, 8.424, 6.478], [9.175, 6.925, 14.447], [5.492, 5.781, 6.111], [1.964, 9.177, 6.348], [8.24, 5.768, 12.072], [4.814, 4.503, 12.528], [1.657, 3.068, 8.114], [7.347, 8.009, 8.037], [0.98, 3.402, 11.183], [6.366, 7.056, 10.32], [6.373, 9.893, 6.318], [2.576, 5.959, 14.302], [2.409, 8.155, 12.89], [9.565, 6.025, 11.226], [0.985, 2.749, 5.099], [1.237, 5.369, 5.226], [8.023, 1.548, 9.866], [6.233, 7.219, 5.845], [6.572, 4.59, 5.785], [0.334, 4.105, 5.797], [10.213, 0.182, 9.592], [0.165, 5.132, 15.759], [2.294, 8.148, 21.08], [0.531, 3.215, 22.895], [4.043, 7.035, 21.367], [5.788, 5.628, 20.881], [2.325, 3.931, 17.074], [2.394, 9.218, 17.307], [7.547, 0.408, 22.832], [5.812, 0.088, 18.742], [4.039, 3.219, 22.893], [0.537, 0.406, 22.838], [4.036, 1.784, 21.369], [0.59, 4.214, 18.979], [0.543, 7.032, 21.373], [9.218, 5.192, 18.798], [7.535, 3.218, 22.891], [5.639, 1.404, 17.18], [9.388, 8.77, 16.967], [0.562, 9.418, 18.971], [4.091, 9.475, 19.087], [9.285, 4.368, 22.468], [5.745, 9.213, 17.222], [5.731, 5.34, 18.784], [2.281, 0.372, 20.883], [9.369, 10.479, 18.771], [1.197, 8.114, 15.267], [7.329, 2.791, 17.445], [2.285, 4.367, 22.468], [2.343, 0.108, 18.799], [5.787, 2.899, 21.073], [0.808, 8.001, 17.468], [4.035, 5.659, 22.835], [0.533, 1.781, 21.366], [4.049, 8.467, 22.895], [7.393, 7.909, 17.416], [0.464, 6.732, 19.077], [5.788, 4.369, 22.462], [7.542, 8.468, 22.893], [5.793, 8.152, 21.072], [4.075, 8.017, 17.588], [0.527, 1.486, 19.24], [9.286, 5.628, 20.888], [2.271, 5.348, 18.751], [9.863, 0.923, 17.064], [9.296, 9.62, 22.464], [9.296, 8.149, 21.08], [5.679, 3.932, 17.194], [7.622, 9.449, 18.817], [7.547, 6.774, 19.199], [0.548, 8.464, 22.901], [6.832, 7.978, 15.276], [4.011, 2.738, 17.592], [0.616, 2.704, 17.537], [7.538, 1.784, 21.362], [5.796, 9.617, 22.464], [7.424, 4.226, 19.043], [5.7, 6.683, 17.316], [5.79, 0.375, 20.881], [7.534, 5.66, 22.84], [7.543, 7.035, 21.368], [4.039, 0.408, 22.837], [2.284, 2.896, 21.083], [9.291, 0.374, 20.877], [2.279, 5.623, 20.885], [9.22, 3.533, 17.516], [5.638, 7.597, 13.09], [3.968, 4.194, 19.028], [4.021, 6.76, 19.258], [0.537, 5.656, 22.845], [2.294, 9.617, 22.469], [7.579, 1.48, 19.051], [9.285, 2.902, 21.075], [4.255, 0.834, 13.597], [1.793, 4.208, 14.923], [2.365, 1.459, 17.322], [5.206, 8.333, 11.218], [7.943, 1.847, 15.696], [4.194, 0.891, 10.625], [5.422, 5.189, 10.711], [7.125, 6.261, 13.721], [4.078, 1.518, 19.243], [6.4, 0.609, 15.482], [8.796, 6.247, 17.046], [7.964, 9.288, 10.041], [3.961, 8.064, 15.168], [9.757, 8.807, 14.802], [0.229, 2.482, 15.4], [2.412, 6.692, 17.276]]}, "structure_after_r2SCAN": {"cell_angstrom": [10.5, 10.5, 28.0], "elements": "Si O Si O O O O O O Si O O Si O O O Si O O O Si O O O Si O O O O O Si O Si Si Si Si Si Si O O O O O Si Si O O O Si O O Si O Si Si O O Si O Si O O O O Si O O O O O Si O O O O Hf O O O O Hf O O Hf O Hf Hf O O O O O Hf O Hf O Hf O Hf Hf Hf O Hf O Hf O Hf O Hf O O Hf O O Hf O Hf O O O O O O Hf Hf Hf Hf O O O O Hf O O O O O O O O O Hf O O Li In O Li O Li In In O Li O O O In O O", "tags": "1101011001111011100000001111101011110001110010010010100110011011100100011222211212221212111121121112121222112221121122111211122112222222111122121111111111111111", "positions_angstrom": [[9.444, 1.66, 15.095], [7.813, 5.093, 14.839], [9.562, 9.841, 6.387], [5.305, 10.301, 13.953], [8.583, 8.67, 5.779], [10.268, 4.497, 11.04], [0.488, 1.809, 11.542], [3.155, 3.699, 7.942], [9.185, 4.072, 5.682], [1.309, 8.166, 11.486], [0.559, 9.637, 11.715], [1.975, 8.22, 10.001], [7.653, 7.656, 9.579], [2.905, 9.26, 7.674], [4.386, 9.516, 9.922], [6.027, 3.364, 9.971], [2.932, 9.39, 9.332], [1.441, 1.63, 7.377], [7.373, 2.01, 5.861], [2.531, 6.176, 7.392], [7.741, 3.559, 6.313], [5.068, 5.57, 7.671], [2.299, 7.861, 5.451], [6.284, 1.317, 8.133], [0.8, 0.43, 10.748], [1.437, 3.073, 9.676], [8.979, 6.724, 9.746], [2.061, 3.844, 12.248], [9.528, 0.467, 14.012], [8.574, 0.166, 7.404], [5.384, 8.74, 14.195], [7.752, 3.458, 7.968], [2.497, 7.616, 14.21], [6.955, 2.528, 9.051], [3.684, 3.338, 12.726], [8.639, 0.119, 9.525], [7.122, 0.737, 6.876], [2.515, 6.272, 5.774], [0.587, 4.054, 7.397], [2.203, 0.3, 9.936], [3.909, 1.922, 12.045], [3.629, 5.569, 9.779], [2.121, 0.061, 5.473], [1.067, 1.28, 5.808], [9.152, 5.928, 15.211], [4.037, 5.784, 5.297], [10.129, 0.573, 5.474], [0.195, 7.002, 11.652], [3.575, 5.255, 8.226], [0.416, 9.106, 6.898], [3.427, 3.1, 14.343], [7.108, 8.424, 6.478], [9.079, 7.184, 14.11], [5.492, 5.781, 6.111], [1.964, 9.177, 6.348], [8.155, 5.727, 11.949], [4.773, 4.511, 12.466], [1.657, 3.068, 8.114], [7.347, 8.009, 8.037], [0.929, 3.366, 11.173], [6.349, 7.063, 10.279], [6.373, 9.893, 6.318], [2.664, 6.062, 14.152], [2.437, 8.16, 12.644], [9.512, 5.964, 11.147], [0.985, 2.749, 5.099], [1.237, 5.369, 5.226], [8.008, 1.533, 9.866], [6.233, 7.219, 5.845], [6.572, 4.59, 5.785], [0.334, 4.105, 5.797], [10.207, 0.213, 9.526], [0.122, 5.384, 15.335], [2.22, 8.363, 20.69], [0.457, 3.43, 22.505], [3.969, 7.25, 20.977], [5.714, 5.843, 20.491], [2.208, 4.167, 16.718], [2.296, 9.443, 16.944], [7.473, 0.623, 22.442], [5.73, 0.356, 18.343], [3.965, 3.434, 22.503], [0.463, 0.621, 22.448], [3.962, 1.999, 20.978], [0.509, 4.431, 18.635], [0.469, 7.247, 20.983], [9.15, 5.419, 18.437], [7.46, 3.433, 22.501], [5.583, 1.65, 16.744], [9.32, 9.082, 16.594], [0.474, 9.65, 18.61], [4.009, 9.717, 18.723], [9.211, 4.582, 22.078], [5.666, 9.454, 16.876], [5.645, 5.556, 18.389], [2.207, 0.586, 20.493], [9.287, 10.719, 18.373], [1.141, 8.265, 14.93], [7.259, 3.057, 17.02], [2.21, 4.582, 22.078], [2.264, 0.34, 18.409], [5.712, 3.114, 20.683], [0.702, 8.222, 17.141], [3.961, 5.874, 22.444], [0.458, 1.996, 20.976], [3.975, 8.682, 22.505], [7.329, 8.168, 17.086], [0.39, 6.951, 18.729], [5.714, 4.584, 22.072], [7.468, 8.682, 22.503], [5.719, 8.366, 20.682], [3.994, 8.257, 17.253], [0.439, 1.706, 18.852], [9.212, 5.842, 20.498], [2.2, 5.558, 18.378], [9.773, 1.194, 16.668], [9.222, 9.835, 22.074], [9.222, 8.364, 20.69], [5.599, 4.183, 16.779], [7.545, 9.688, 18.47], [7.486, 6.992, 18.819], [0.473, 8.679, 22.51], [6.774, 8.236, 14.966], [3.929, 2.974, 17.122], [0.529, 2.937, 17.193], [7.464, 1.998, 20.972], [5.721, 9.832, 22.073], [7.346, 4.455, 18.627], [5.64, 6.933, 16.959], [5.716, 0.59, 20.491], [7.46, 5.875, 22.45], [7.468, 7.249, 20.978], [3.965, 0.623, 22.447], [2.21, 3.11, 20.693], [9.217, 0.589, 20.487], [2.205, 5.838, 20.495], [9.159, 3.807, 17.111], [5.523, 7.753, 12.87], [3.893, 4.404, 18.603], [3.949, 6.964, 18.882], [0.463, 5.871, 22.455], [2.22, 9.832, 22.079], [7.507, 1.722, 18.629], [9.211, 3.117, 20.685], [3.919, 0.98, 13.655], [1.696, 4.344, 14.574], [2.269, 1.684, 16.93], [5.123, 8.314, 11.101], [7.89, 2.126, 15.254], [4.155, 0.808, 10.667], [5.432, 5.2, 10.685], [7.037, 6.486, 13.527], [4.017, 1.754, 18.813], [6.33, 0.953, 15.009], [8.864, 6.578, 16.72], [7.999, 9.265, 10.046], [3.9, 8.267, 14.93], [9.74, 9.056, 14.446], [0.182, 2.724, 14.997], [2.326, 6.934, 16.936]]}, "run_times": ["melt and quench of 2 cells with the learned potential PET-MAD, 64 runs (160 atoms): 4,083 to 8,524 s each on 4 vCPUs (AMD EPYC).", "r²SCAN relaxation, 127 runs (160 atoms): 105 to 904 s each on 16 vCPUs (AMD EPYC, Intel Xeon).", "HSE06 single point, 4 runs (160 atoms): 442 to 1,433 s each on 16 vCPUs (AMD EPYC, Intel Xeon)."]}